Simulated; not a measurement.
{"formula": "FeAuF6", "space_group": "R-3", "property": "lattice thermal conductivity", "of": {"temperature_K": 300}, "method": {"name": "the phonons' Boltzmann equation with three-phonon, four-phonon and isotope scattering but none by spins, and wave-like tunnelling between branches, on forces from r²SCAN+U", "program": "The DFT code, phono3py 4.13 and FourPhonon 1.3, with our own scripts for the force constants", "known_error": "In our test of r²SCAN near 300 K on 44 crystals that are bonded in three dimensions, it lay typically 13% above single crystals' measured values and 50% above polycrystals', and one in ten was off by a factor of 2. None of those was a metal or a magnet, or held hydrogen."}, "notes": ["The crystal is taken as perfectly ordered, and any mixing of its elements on one kind of site, as in a solid solution, would usually lower the conductivity, and greatly if their masses differ widely.", "The conductivity is a mean over directions, for the perfect lattice as it is at 0 K, whether or not that survives to this temperature.", "The force constants were fitted to the forces in 170 randomly displaced supercells, with Born charges found by perturbation theory with PBEsol+U, on the crystal as relaxed in that, with a U of 2.5 eV on Au and 3.5 eV on Fe.", "The forces are those of the ferrimagnetic state that was calculated, at 0 K. Heat that the spins carry is left out, and so is their scattering of phonons. That scattering would lower the lattice's part, above all where the spins are disordered. In our test at 300 K, MnF₂, MnO and MnTe, and NiO and Fe₂O₃ with a U, came out at 0.7 to 1.4 times their measured conductivities, but Cr₂O₃ at 3.4 times.", "The strongest bonds set the cubic forces' share, which says little of a loosely held atom.", "The carriers' medians are weighted by the heat that each mode carries, and that of the free path needn't be the product of the other two. These medians follow whichever modes still carry the heat, so more scattering can raise them.", "Branches are counted from the lowest at each wavevector.", "The phonons' mesh has 1,089 wavevectors, and a listed mode's share of the heat is that of all its equivalent wavevectors together. The modes nearest Γ also stand for the longer waves that the mesh misses, so their shares, and those of the lowest frequencies, depend on the mesh.", "Tunnelling between branches is in the conductivity, and is left out of the shares of the heat and of the medians.", "The heat capacity and the diffusivity too are the vibrations' alone.", "Wavevectors q are in the reciprocal axes of the conventional cell.", "The values leave out spin–orbit coupling.", "The remaining notes are on the crystal's structure and ground state.", "r²SCAN+U can choose the wrong magnetic order, or give one to a crystal that really has none."], "caution": "The crystal's structure or ground state is in some doubt; see the notes after the results.", "values": {"conductivity_W_per_m_K": 6.2, "conductivity_by_axis_W_per_m_K": {"a": 5.4, "b": 5.4, "c": 8.0}, "isotopically_pure_conductivity_W_per_m_K": 6.2, "conductivity_in_100_nm_grains_W_per_m_K": 4.5, "conductivity_by_axis_within_one_100_nm_grain_W_per_m_K": {"a": 4.0, "b": 4.0, "c": 5.6}, "frequency_below_which_heat_is_carried_in_100_nm_grains_cm-1": {"50%": 56, "90%": 144}, "percent_of_heat_by_the_lowest_three_branches_in_100_nm_grains": 86, "lattice_thermal_diffusivity_mm2_per_s": 2.4, "isochoric_heat_capacity_MJ_per_m3_K": 2.63, "heat_carriers": {"median_free_path_nm": 27, "median_speed_km_per_s": 2.8, "median_lifetime_ps": 9.5, "percent_of_heat_capacity_that_carries_half_the_heat": 1.8}, "frequency_below_which_heat_is_carried_cm-1": {"50%": 48, "90%": 111}, "percent_of_heat_by_frequency_cm-1": {"0 to 25": 22, "25 to 50": 30, "50 to 75": 28, "75 to 100": 9, "100 to 125": 2, "125 to 150": 2, "150 to 175": 1, "175 to 200": 1, "200 to 225": 0, "over 225": 5}, "percent_of_heat_by_branch": {"1": 38, "2": 34, "3": 17, "4": 1, "5": 1, "6": 1, "7 to 24": 7}, "modes_that_carry_the_most_heat": [{"branch": 1, "at": "q = (1/11, 0, 0)", "equivalent_wavevectors": 6, "frequency_cm-1": 12, "speed_km_per_s": 3.1, "lifetime_ps": 82, "percent_of_heat": 4.6}, {"branch": 2, "at": "q = (1/11, 0, 0)", "equivalent_wavevectors": 6, "frequency_cm-1": 16, "speed_km_per_s": 3.6, "lifetime_ps": 59, "percent_of_heat": 4.5}, {"branch": 2, "at": "q = (0, 1/11, 1/3)", "equivalent_wavevectors": 6, "frequency_cm-1": 21, "speed_km_per_s": 3.2, "lifetime_ps": 50, "percent_of_heat": 3.0}, {"branch": 3, "at": "q = (1/11, 0, 0)", "equivalent_wavevectors": 6, "frequency_cm-1": 24, "speed_km_per_s": 4.1, "lifetime_ps": 24, "percent_of_heat": 2.4}, {"branch": 1, "at": "q = (0, 1/11, 1/3)", "equivalent_wavevectors": 6, "frequency_cm-1": 17, "speed_km_per_s": 2.3, "lifetime_ps": 59, "percent_of_heat": 1.9}, {"branch": 2, "at": "q = (2/11, −1/11, 1/3)", "equivalent_wavevectors": 6, "frequency_cm-1": 33, "speed_km_per_s": 3.7, "lifetime_ps": 18, "percent_of_heat": 1.1}, {"branch": 3, "at": "q = (1/11, 0, 1/3)", "equivalent_wavevectors": 6, "frequency_cm-1": 38, "speed_km_per_s": 3.9, "lifetime_ps": 12, "percent_of_heat": 1.1}, {"branch": 1, "at": "q = (1/11, 0, 1/3)", "equivalent_wavevectors": 6, "frequency_cm-1": 16, "speed_km_per_s": 1.5, "lifetime_ps": 79, "percent_of_heat": 1.1}], "heat_capacity_weighted_anharmonic_linewidth_percent_of_frequency": 3.0, "cubic_forces_at_classical_thermal_displacements_percent_of_harmonic": 22, "four_phonon_percent_of_heat_carrying_phonons_scattering": 10, "tunnelling_percent_of_conductivity": 4}, "structure": {"cell": {"a": 5.136, "c": 14.135}, "sites": [["Fe", "3a", 0, 0, 0], ["Au", "3b", 0, 0, 0.5], ["F", "18f", 0.0168, 0.3735, 0.7457]], "relaxed_in": "r²SCAN+U (U = 2.5 eV on Fe)", "starting_structure": "a calculated one, made by putting other elements into a structure from the Materials Project or the Crystallography Open Database and relaxing it with the learned potential PET-OMat"}, "ground_state": {"method": "r²SCAN+U", "program": "dft", "energy_above_hull_meV_per_atom": 88, "magnetic_order": "ferrimagnetic"}, "notes_on_the_results": {"notes": ["The conductivity would be 11% higher without four-phonon scattering, and 1% lower in the relaxation-time approximation.", "Our own correction for the longest sound waves, which phono3py's mesh samples poorly, gives 9% of the conductivity.", "The grains' walls are taken to scatter every phonon. The conductivity in grains includes 0.28 W/(m K) of tunnelling, which was calculated again with the walls' scattering added to the modes' widths. The values by axis within one grain include tunnelling.", "Tunnelling isn't calculated again for the mean values without four-phonon scattering and with one isotope of each element, but is held at 0.28 W/(m K).", "By the fitted force constants, the lowest optical mode at Γ is 122 cm⁻¹, with 100% of its kinetic energy on F; and the lowest mode of the waves that double the cell, at q = (0, 1/2, 1), is 54 cm⁻¹, with 65% of its kinetic energy on Au, 21% on F and 14% on Fe. A mode can be low because its atoms are heavy, so these shares needn't show which atom is held most loosely.", "A separate calculation of its harmonic spectrum, by frozen waves, found no imaginary mode at its own wavevectors.", "The remaining notes are on the crystal's structure and ground state.", "The crystal has moments on Au, which has no U, and in our tests on such compounds the gap in r²SCAN+U was typically a third of HSE06's."]}, "run_times": {"this_property": ["Drawing of randomly displaced supercells: 1 s on 4 vCPUs (AMD EPYC).", "r²SCAN+U single point, 158 runs (spin-polarised): from 8 s (32 atoms, 12 k-points) to 83 s (40 atoms, 40 k-points) on 16 vCPUs, summing to 41 min.", "r²SCAN+U single point, 16 runs (24 atoms, 18 k-points, spin-polarised): 17 to 26 s each on 4 vCPUs (Intel Xeon), summing to 6.0 min.", "PBEsol+U single point, 2 runs (8 atoms, spin-polarised): 4 s (98 k-points) and 7 s (7×7×7 k-mesh) on 4 vCPUs (Intel Xeon).", "PBEsol+U relaxation (8 atoms, 98 k-points, spin-polarised, 6 steps): 7 s on 4 vCPUs (Intel Xeon).", "PBEsol+U single point with band energies, 2 runs (8 atoms, 7×7×7 k-mesh, spin-polarised): 10 s (bands at 44 k-points) and 11 s (bands at 93 k-points) on 4 vCPUs (Intel Xeon).", "PBEsol+U DFPT permittivity and Born charges with their ground state (8 atoms, 5×5×5 k-mesh, further k-points of its own for the field's response, spin-polarised): 42 s on 16 vCPUs (Intel Xeon).", "phono3py and FourPhonon, phonon Boltzmann transport with three-phonon scattering and randomly sampled four-phonon processes, after a fit of force constants to given forces (8 atoms, 1,089 three-phonon q-points): 2.4 min on 16 vCPUs (AMD EPYC).", "Together these used 12 vCPU-hours."]}}